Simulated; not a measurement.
{"formula": "Ta2Co2GaSb", "space_group": "I-42d", "property": "large polarons", "method": {"name": "r²SCAN, by Fröhlich's model and Feynman's solution of it, from the band masses, the Born charges and the vibrations at Γ", "program": "dft", "known_error": "In our tests on six simple semiconductors and halides, the electrons' coupling lay within 20% of the value that follows from measurements in five (listed by Devreese, arXiv:cond-mat/0004497) and was half of it in CuCl (whose measured phonon we took from memory), and holes, edges of d or f bands and compounds of Pb, Bi or Po weren't tested."}, "notes": ["Spin–orbit coupling is left out. Where an edge is made of the levels of Ta or Sb, other than s levels, it can change that carrier's mass severalfold, and the other values change with the mass.", "Masses are in electron masses, at the polar phonons' energy from each band edge, and α is the Fröhlich coupling. The model leaves out short-range forces, which can trap a carrier whatever its α.", "Here k is in the reciprocal vectors of the cell that is given.", "The remaining notes are on the crystal's structure and ground state.", "In an intermetallic compound, boride, carbide or silicide of a transition metal, the gap in r²SCAN can be too wide as well as too narrow."], "caution": "Some of these results are doubtful; see the notes after them.", "values": {"electron_frohlich_coupling": null, "electron_polaron_binding_meV": null, "electron_polaron_mass_m_e": null, "hole_frohlich_coupling": 0.294, "hole_polaron_binding_meV": 12, "hole_polaron_mass_m_e": 0.81, "mean_longitudinal_polar_phonon_meV": 40}, "structure": {"cell": {"a": 5.809, "c": 11.577}, "sites": [["Ta", "8c", 0, 0, 0.2428], ["Co", "8d", 0.2501, 0.25, 0.125], ["Ga", "4a", 0, 0, 0], ["Sb", "4b", 0, 0, 0.5]], "relaxed_in": "r²SCAN", "starting_structure": "a calculated one from the Open Quantum Materials Database"}, "ground_state": {"method": "r²SCAN", "program": "dft", "energy_above_hull_meV_per_atom": 0, "magnetic_order": "none"}, "notes_on_the_results": {"notes": ["ε∞ is 19.21 and ε₀ is 29.1, and 1/ε∞ − 1/ε₀, as a mean over directions, is 0.0177. The longitudinal polar modes that screen most lie at about 39 meV.", "Electrons, at Γ: the conductivity mass is 1.3, and α uses ⟨√m⟩² = 1.3. Summed over the polar modes, α is 0.37, and with a mean phonon of 40 meV the length √(ħ/2mω) is 8.6 Å. The polaron is bound by 14.8 meV, and its mass is 1.4. None of these numbers for the electrons counts as a value, since in r²SCAN another valley at the zone-boundary point k = (0, 0, 1), or a flat stretch of the band, lies within 0.05 eV of their edge, and the model leaves that out.", "Holes, at Γ: the conductivity mass is 0.77, and α uses ⟨√m⟩² = 0.81, over 2 bands. Summed over the polar modes, α is 0.29, and with a mean phonon of 40 meV the length √(ħ/2mω) is 10.9 Å. The polaron is bound by 11.7 meV, and its mass is 0.81. By direction and band, the masses run from about 0.49 to 1.7 or more, so one mass stands for them only roughly. Another valley at a point near k = (0.49, 0.49, 0), 0.07 eV further from the gap, is left out.", "With so narrow a calculated gap, ε∞ and a light band's mass can be far off, and the polarons' values with them."]}, "run_times": {"this_property": ["r²SCAN DFPT Γ-point phonons, permittivity and Born charges with their ground state (12 atoms, 147 k-points, further k-points of its own for the field's response): 1.8 min on 16 vCPUs (Intel Xeon).", "r²SCAN single point with band energies, 6 runs (12 atoms, 75 k-points): from 12 s (bands at 18 k-points) to 28 s (bands at 49 k-points) on 4 vCPUs (Intel Xeon), summing to 1.8 min.", "Together these used 35 vCPU-minutes."]}}